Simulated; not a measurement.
{"material": "amorphous Al₁O₁.₀₉N₀.₂₇ on GaN", "family": "amorphous insulators on GaN and silicon carbide", "design": {"channel": "GaN", "host": "Al", "guest": null, "share": 0.5, "nitrogen": 0.2}, "what": "one periodic stack of amorphous Al₁O₁.₀₉N₀.₂₇ and GaN(0001), with two interfaces", "formula": "Al57Ga120H18N137O69", "method": "Quenched from the melt with the learned potential PET-MAD, and partly relaxed in r²SCAN with the channel's inner planes held. The barriers use this stack's line-up, HSE06 edges for the channel, and dielectric-dependent PBE0 edges for the vibrating glass. The channel is two mirrored halves, whose backs are capped with hydrogen and face each other across a gap.", "check_against_measurements": {"summary": "Barriers for holes were compared with 18 photoemission values from three groups, mostly of simple oxides on GaN. A change of insulator within one group's values was 0.63 eV off, against 1.03 eV for predicting no change, but among the metal oxides alone it was hardly better than predicting no change. Barriers for electrons failed the same check (1.6 eV off, no better than no change), and oxynitrides, the interface's own dipole and the other properties are unchecked.", "properties": {"barrier for holes": {"bar": "missed, with an error in a change of 0.63 eV, where 0.5 was allowed and predicting no change gives 1.03", "least_change_taken_as_resolved": "0.65 eV"}}, "failed": {"barrier for electrons": "an error in a change of 1.63 eV, against a bar of 0.50 and 1.60 for predicting no change"}}, "known_limit": "Against 12 measured cases on GaN and SiC, ten of this method's conduction edges were within about 0.8 eV, as often high as low. MgO's was about 3 eV too low, and that of an oxide of Al and Ti 1.5 eV too high. So a change in the barrier for electrons between insulators was no better than predicting none.", "caveats": ["By our own rule, a cell is partly crystallised if its cations' strongest Bragg peak is over half a perfect crystal's. Glassy ones have 0.15 to 0.4 of it, and some lie between.", "The hybrid's gaps of these glasses can miss those of real films by about 2 eV either way. Silica's is 9.9 eV against a measured 8.9 (Afanas'ev and Stesmans, 2000), and MgO's barriers on GaN are 2.3 eV for holes and 0.1 for electrons, against a measured 1.2 and 2.8 (Supardan and colleagues, 2019)."], "against_photoemission": "This very pair wasn't compared. In the check's Al₂O₃ on GaN, the insulator's conduction edge over the channel's valence edge is 0.13 eV above the median of 3 series of measurements (whose values span 0.8 eV), and the barrier for holes is within 0.1 eV of the median of 2 series of measurements (whose values span 0.8 eV). Nitrogen moves the valence edge, and this design may miss by another amount.", "quench_ps": 13.8, "partly_crystallised": false, "strongest_bragg_peak_of_the_cations": 0.221, "barriers_ev": {"electrons": 1.907, "holes": 0.863}, "r2scan_gap_at_one_k_point_ev": 0.728, "largest_force_left_ev_angstrom": 0.033, "structure_from_learned_potential": {"lattice_angstrom": [[9.567, 5.524, 0.0], [-9.567, 5.524, 0.0], [0.0, 0.0, 45.325]], "sites_fractional": [["Ga", 0.001, 0.5122, 0.6193], ["Ga", 0.1706, 0.8383, 0.6186], ["Ga", 0.0002, 0.0006, 0.6155], ["Ga", 0.1688, 0.3436, 0.6185], ["Ga", 0.3315, 0.6713, 0.6216], ["Ga", 0.3309, 0.1718, 0.6205], ["Ga", 0.5038, 0.508, 0.6191], ["Ga", 0.6711, 0.8457, 0.6189], ["Ga", 0.4972, 0.0016, 0.6186], ["Ga", 0.675, 0.3347, 0.6209], ["Ga", 0.8339, 0.6712, 0.619], ["Ga", 0.8406, 0.1706, 0.6157], ["N", 0.1666, 0.673, 0.604], ["N", 0.3349, 0.0083, 0.6053], ["N", 0.1674, 0.1736, 0.6052], ["N", 0.3375, 0.5061, 0.605], ["N", 0.4992, 0.8365, 0.6053], ["N", 0.5045, 0.3365, 0.6078], ["N", 0.669, 0.675, 0.6048], ["N", 0.8366, 0.0044, 0.6024], ["N", 0.6675, 0.1668, 0.6055], ["N", 0.8314, 0.5034, 0.6048], ["N", 0.0026, 0.8342, 0.6039], ["N", 0.0033, 0.3447, 0.6047], ["Ga", 0.1668, 0.6673, 0.5617], ["Ga", 0.3332, 0.0009, 0.5618], ["Ga", 0.1673, 0.1681, 0.5617], ["Ga", 0.3343, 0.5017, 0.5621], ["Ga", 0.4993, 0.8327, 0.5622], ["Ga", 0.5011, 0.334, 0.5629], ["Ga", 0.6673, 0.668, 0.5619], ["Ga", 0.8331, 0.9996, 0.5603], ["Ga", 0.6663, 0.1667, 0.5618], ["Ga", 0.8333, 0.5005, 0.5619], ["Ga", 0.0004, 0.8324, 0.5613], ["Ga", 0.0013, 0.3359, 0.5615], ["N", 0.0, 0.5, 0.5476], ["N", 0.1667, 0.8333, 0.5476], ["N", 0.0, 0.0, 0.5476], ["N", 0.1667, 0.3333, 0.5476], ["N", 0.3333, 0.6667, 0.5476], ["N", 0.3333, 0.1667, 0.5476], ["N", 0.5, 0.5, 0.5476], ["N", 0.6667, 0.8333, 0.5476], ["N", 0.5, 0.0, 0.5476], ["N", 0.6667, 0.3333, 0.5476], ["N", 0.8333, 0.6667, 0.5476], ["N", 0.8333, 0.1667, 0.5476], ["Ga", 0.0, 0.5, 0.5044], ["Ga", 0.1667, 0.8333, 0.5044], ["Ga", 0.0, 0.0, 0.5044], ["Ga", 0.1667, 0.3333, 0.5044], ["Ga", 0.3333, 0.6667, 0.5044], ["Ga", 0.3333, 0.1667, 0.5044], ["Ga", 0.5, 0.5, 0.5044], ["Ga", 0.6667, 0.8333, 0.5044], ["Ga", 0.5, 0.0, 0.5044], ["Ga", 0.6667, 0.3333, 0.5044], ["Ga", 0.8333, 0.6667, 0.5044], ["Ga", 0.8333, 0.1667, 0.5044], ["N", 0.1667, 0.6667, 0.4903], ["N", 0.3333, 1.0, 0.4903], ["N", 0.1667, 0.1667, 0.4903], ["N", 0.3333, 0.5, 0.4903], ["N", 0.5, 0.8333, 0.4903], ["N", 0.5, 0.3333, 0.4903], ["N", 0.6667, 0.6667, 0.4903], ["N", 0.8333, 1.0, 0.4903], ["N", 0.6667, 0.1667, 0.4903], ["N", 0.8333, 0.5, 0.4903], ["N", 0.0, 0.8333, 0.4903], ["N", 1.0, 0.3333, 0.4903], ["Ga", 0.1667, 0.6667, 0.4471], ["Ga", 0.3333, 1.0, 0.4471], ["Ga", 0.1667, 0.1667, 0.4471], ["Ga", 0.3333, 0.5, 0.4471], ["Ga", 0.5, 0.8333, 0.4471], ["Ga", 0.5, 0.3333, 0.4471], ["Ga", 0.6667, 0.6667, 0.4471], ["Ga", 0.8333, 1.0, 0.4471], ["Ga", 0.6667, 0.1667, 0.4471], ["Ga", 0.8333, 0.5, 0.4471], ["Ga", 0.0, 0.8333, 0.4471], ["Ga", 1.0, 0.3333, 0.4471], ["N", 0.0, 0.5, 0.433], ["N", 0.1667, 0.8333, 0.433], ["N", 0.0, 0.0, 0.433], ["N", 0.1667, 0.3333, 0.433], ["N", 0.3333, 0.6667, 0.433], ["N", 0.3333, 0.1667, 0.433], ["N", 0.5, 0.5, 0.433], ["N", 0.6667, 0.8333, 0.433], ["N", 0.5, 0.0, 0.433], ["N", 0.6667, 0.3333, 0.433], ["N", 0.8333, 0.6667, 0.433], ["N", 0.8333, 0.1667, 0.433], ["Ga", 0.0, 0.5, 0.3898], ["Ga", 0.1667, 0.8333, 0.3898], ["Ga", 0.0, 0.0, 0.3898], ["Ga", 0.1667, 0.3333, 0.3898], ["Ga", 0.3333, 0.6667, 0.3898], ["Ga", 0.3333, 0.1667, 0.3898], ["Ga", 0.5, 0.5, 0.3898], ["Ga", 0.6667, 0.8333, 0.3898], ["Ga", 0.5, 0.0, 0.3898], ["Ga", 0.6667, 0.3333, 0.3898], ["Ga", 0.8333, 0.6667, 0.3898], ["Ga", 0.8333, 0.1667, 0.3898], ["N", 0.1667, 0.6667, 0.3757], ["N", 0.3333, 1.0, 0.3757], ["N", 0.1667, 0.1667, 0.3757], ["N", 0.3333, 0.5, 0.3757], ["N", 0.5, 0.8333, 0.3757], ["N", 0.5, 0.3333, 0.3757], ["N", 0.6667, 0.6667, 0.3757], ["N", 0.8333, 1.0, 0.3757], ["N", 0.6667, 0.1667, 0.3757], ["N", 0.8333, 0.5, 0.3757], ["N", 0.0, 0.8333, 0.3757], ["N", 1.0, 0.3333, 0.3757], ["H", 0.3333, 1.0, 0.3532], ["H", 0.1667, 0.1667, 0.3532], ["H", 0.3333, 0.5, 0.3532], ["H", 0.5, 0.8333, 0.3532], ["H", 0.6667, 0.6667, 0.3532], ["H", 0.6667, 0.1667, 0.3532], ["H", 0.8333, 0.5, 0.3532], ["H", 0.0, 0.8333, 0.3532], ["H", 1.0, 0.3333, 0.3532], ["Ga", 0.0118, 0.5041, 0.0004], ["Ga", 0.1694, 0.839, 0.9952], ["Ga", 0.9973, 0.992, 0.9981], ["Ga", 0.1646, 0.323, 0.9995], ["Ga", 0.3339, 0.664, 0.0024], ["Ga", 0.335, 0.1639, 0.0001], ["Ga", 0.5045, 0.4994, 0.0046], ["Ga", 0.6647, 0.8306, 0.0022], ["Ga", 0.5035, 0.9983, 0.9987], ["Ga", 0.6753, 0.332, 0.0016], ["Ga", 0.8238, 0.6539, 0.9988], ["Ga", 0.8374, 0.1633, 0.0019], ["N", 0.1723, 0.6755, 0.0142], ["N", 0.3358, 0.9982, 0.0131], ["N", 0.1644, 0.156, 0.0139], ["N", 0.3343, 0.495, 0.0148], ["N", 0.4997, 0.8324, 0.015], ["N", 0.5041, 0.3314, 0.0134], ["N", 0.6666, 0.6668, 0.0155], ["N", 0.8359, 0.9951, 0.0146], ["N", 0.668, 0.1614, 0.015], ["N", 0.842, 0.4986, 0.0146], ["N", 0.9959, 0.8246, 0.0114], ["N", 0.0023, 0.3328, 0.0143], ["Ga", 0.1671, 0.669, 0.0571], ["Ga", 0.3331, 0.9985, 0.0565], ["Ga", 0.1657, 0.1647, 0.057], ["Ga", 0.3327, 0.4992, 0.058], ["Ga", 0.4999, 0.8341, 0.0577], ["Ga", 0.5003, 0.332, 0.0578], ["Ga", 0.6677, 0.6675, 0.0584], ["Ga", 0.8347, 0.9996, 0.0576], ["Ga", 0.6664, 0.1652, 0.0576], ["Ga", 0.8354, 0.5005, 0.0574], ["Ga", 0.0001, 0.8321, 0.0558], ["Ga", 0.0005, 0.3339, 0.0574], ["N", 0.0, 0.5, 0.0714], ["N", 0.1667, 0.8333, 0.0714], ["N", 0.0, 0.0, 0.0714], ["N", 0.1667, 0.3333, 0.0714], ["N", 0.3333, 0.6667, 0.0714], ["N", 0.3333, 0.1667, 0.0714], ["N", 0.5, 0.5, 0.0714], ["N", 0.6667, 0.8333, 0.0714], ["N", 0.5, 0.0, 0.0714], ["N", 0.6667, 0.3333, 0.0714], ["N", 0.8333, 0.6667, 0.0714], ["N", 0.8333, 0.1667, 0.0714], ["Ga", 0.0, 0.5, 0.1146], ["Ga", 0.1667, 0.8333, 0.1146], ["Ga", 0.0, 0.0, 0.1146], ["Ga", 0.1667, 0.3333, 0.1146], ["Ga", 0.3333, 0.6667, 0.1146], ["Ga", 0.3333, 0.1667, 0.1146], ["Ga", 0.5, 0.5, 0.1146], ["Ga", 0.6667, 0.8333, 0.1146], ["Ga", 0.5, 0.0, 0.1146], ["Ga", 0.6667, 0.3333, 0.1146], ["Ga", 0.8333, 0.6667, 0.1146], ["Ga", 0.8333, 0.1667, 0.1146], ["N", 0.1667, 0.6667, 0.1287], ["N", 0.3333, 1.0, 0.1287], ["N", 0.1667, 0.1667, 0.1287], ["N", 0.3333, 0.5, 0.1287], ["N", 0.5, 0.8333, 0.1287], ["N", 0.5, 0.3333, 0.1287], ["N", 0.6667, 0.6667, 0.1287], ["N", 0.8333, 1.0, 0.1287], ["N", 0.6667, 0.1667, 0.1287], ["N", 0.8333, 0.5, 0.1287], ["N", 0.0, 0.8333, 0.1287], ["N", 1.0, 0.3333, 0.1287], ["Ga", 0.1667, 0.6667, 0.1719], ["Ga", 0.3333, 1.0, 0.1719], ["Ga", 0.1667, 0.1667, 0.1719], ["Ga", 0.3333, 0.5, 0.1719], ["Ga", 0.5, 0.8333, 0.1719], ["Ga", 0.5, 0.3333, 0.1719], ["Ga", 0.6667, 0.6667, 0.1719], ["Ga", 0.8333, 1.0, 0.1719], ["Ga", 0.6667, 0.1667, 0.1719], ["Ga", 0.8333, 0.5, 0.1719], ["Ga", 0.0, 0.8333, 0.1719], ["Ga", 1.0, 0.3333, 0.1719], ["N", 0.0, 0.5, 0.186], ["N", 0.1667, 0.8333, 0.186], ["N", 0.0, 0.0, 0.186], ["N", 0.1667, 0.3333, 0.186], ["N", 0.3333, 0.6667, 0.186], ["N", 0.3333, 0.1667, 0.186], ["N", 0.5, 0.5, 0.186], ["N", 0.6667, 0.8333, 0.186], ["N", 0.5, 0.0, 0.186], ["N", 0.6667, 0.3333, 0.186], ["N", 0.8333, 0.6667, 0.186], ["N", 0.8333, 0.1667, 0.186], ["Ga", 0.0, 0.5, 0.2292], ["Ga", 0.1667, 0.8333, 0.2292], ["Ga", 0.0, 0.0, 0.2292], ["Ga", 0.1667, 0.3333, 0.2292], ["Ga", 0.3333, 0.6667, 0.2292], ["Ga", 0.3333, 0.1667, 0.2292], ["Ga", 0.5, 0.5, 0.2292], ["Ga", 0.6667, 0.8333, 0.2292], ["Ga", 0.5, 0.0, 0.2292], ["Ga", 0.6667, 0.3333, 0.2292], ["Ga", 0.8333, 0.6667, 0.2292], ["Ga", 0.8333, 0.1667, 0.2292], ["N", 0.1667, 0.6667, 0.2433], ["N", 0.3333, 1.0, 0.2433], ["N", 0.1667, 0.1667, 0.2433], ["N", 0.3333, 0.5, 0.2433], ["N", 0.5, 0.8333, 0.2433], ["N", 0.5, 0.3333, 0.2433], ["N", 0.6667, 0.6667, 0.2433], ["N", 0.8333, 1.0, 0.2433], ["N", 0.6667, 0.1667, 0.2433], ["N", 0.8333, 0.5, 0.2433], ["N", 0.0, 0.8333, 0.2433], ["N", 1.0, 0.3333, 0.2433], ["H", 0.3333, 1.0, 0.2658], ["H", 0.1667, 0.1667, 0.2658], ["H", 0.3333, 0.5, 0.2658], ["H", 0.5, 0.8333, 0.2658], ["H", 0.6667, 0.6667, 0.2658], ["H", 0.6667, 0.1667, 0.2658], ["H", 0.8333, 0.5, 0.2658], ["H", 0.0, 0.8333, 0.2658], ["H", 1.0, 0.3333, 0.2658], ["O", 0.4747, 0.9915, 0.6608], ["Al", 0.2661, 0.4575, 0.7342], ["Al", 0.8109, 0.7759, 0.877], ["Al", 0.5366, 0.4645, 0.9042], ["N", 0.7593, 0.0418, 0.8266], ["O", 0.4965, 0.7536, 0.811], ["O", 0.789, 0.2619, 0.9125], ["O", 0.3052, 0.0368, 0.8555], ["Al", 0.9524, 0.9595, 0.7975], ["Al", 0.806, 0.2457, 0.68], ["O", 0.9927, 0.522, 0.6608], ["O", 0.0793, 0.5439, 0.9609], ["N", 0.2286, 0.616, 0.8011], ["O", 0.4008, 0.1168, 0.7123], ["Al", 0.7807, 0.0226, 0.8703], ["Al", 0.6422, 0.2273, 0.7647], ["N", 0.8126, 0.6225, 0.8584], ["O", 0.5008, 0.8114, 0.7085], ["N", 0.5119, 0.9963, 0.9554], ["Al", 0.0134, 0.0231, 0.7268], ["N", 0.1144, 0.3855, 0.7577], ["O", 0.7086, 0.311, 0.9623], ["Al", 0.5668, 0.7343, 0.7349], ["O", 0.5767, 0.0591, 0.7491], ["Al", 0.7969, 0.6305, 0.8047], ["O", 0.3616, 0.5652, 0.8683], ["Al", 0.3702, 0.0304, 0.9397], ["N", 0.6999, 0.3096, 0.8506], ["O", 0.6512, 0.8339, 0.961], ["Al", 0.8831, 0.4253, 0.8342], ["O", 0.804, 0.8023, 0.8093], ["N", 0.4653, 0.3689, 0.8685], ["Al", 0.7203, 0.0211, 0.7377], ["O", 0.3497, 0.658, 0.9614], ["Al", 0.6484, 0.4467, 0.8512], ["O", 0.1937, 0.113, 0.7457], ["Al", 0.384, 0.6004, 0.7916], ["N", 0.3237, 0.4164, 0.8074], ["O", 0.9297, 0.5736, 0.8089], ["O", 0.9607, 0.9639, 0.9556], ["O", 0.1479, 0.478, 0.9085], ["Al", 0.0675, 0.9356, 0.9276], ["O", 0.013, 0.8684, 0.7108], ["O", 0.405, 0.4155, 0.929], ["Al", 0.7286, 0.4697, 0.7382], ["O", 0.7355, 0.3376, 0.6608], ["Al", 0.7568, 0.4643, 0.9402], ["Al", 0.9465, 0.3299, 0.7403], ["O", 0.789, 0.6189, 0.7637], ["O", 0.977, 0.9682, 0.6558], ["O", 0.7292, 0.5678, 0.9652], ["Al", 0.0596, 0.1253, 0.8778], ["O", 0.8939, 0.5894, 0.7161], ["O", 0.358, 0.7958, 0.8619], ["O", 0.4229, 0.5923, 0.7539], ["O", 0.1919, 0.2328, 0.8515], ["Al", 0.1267, 0.4873, 0.6764], ["Al", 0.2654, 0.6493, 0.8874], ["Al", 0.3422, 0.4126, 0.8503], ["O", 0.6598, 0.8664, 0.7594], ["O", 0.467, 0.9959, 0.8244], ["O", 0.835, 0.9759, 0.7148], ["N", 0.2837, 0.6556, 0.6602], ["Al", 0.3221, 0.7275, 0.6961], ["Al", 0.8837, 0.0321, 0.6769], ["O", 0.8675, 0.1629, 0.6559], ["Al", 0.1059, 0.6842, 0.7948], ["Al", 0.6756, 0.8541, 0.8198], ["Al", 0.224, 0.2523, 0.6811], ["Al", 0.2635, 0.2554, 0.9386], ["Al", 0.8293, 0.5176, 0.6798], ["O", 0.1751, 0.3587, 0.6599], ["O", 0.0175, 0.1425, 0.8009], ["O", 0.6951, 0.0908, 0.6999], ["Al", 0.6852, 0.7074, 0.672], ["O", 0.8175, 0.1226, 0.9613], ["O", 0.6239, 0.491, 0.8136], ["N", 0.3456, 0.3629, 0.712], ["N", 0.1761, 0.1173, 0.9078], ["O", 0.958, 0.3478, 0.7012], ["O", 0.8556, 0.1592, 0.7582], ["Al", 0.6465, 0.1277, 0.8317], ["O", 0.7962, 0.3554, 0.7464], ["O", 0.13, 0.0007, 0.8052], ["O", 0.9737, 0.348, 0.8157], ["N", 0.1661, 0.3206, 0.9594], ["O", 0.9178, 0.5654, 0.9231], ["N", 0.4494, 0.1059, 0.9029], ["Al", 0.8655, 0.1756, 0.7986], ["Al", 0.425, 0.9791, 0.8696], ["Al", 0.0034, 0.8373, 0.6726], ["O", 0.2227, 0.558, 0.7111], ["O", 0.3031, 0.8679, 0.7094], ["O", 0.9732, 0.4852, 0.8689], ["Al", 0.967, 0.3583, 0.8948], ["O", 0.149, 0.7118, 0.8987], ["O", 0.3085, 0.164, 0.6622], ["Al", 0.3408, 0.1702, 0.8813], ["O", 0.9524, 0.2034, 0.8804], ["Al", 0.1548, 0.9583, 0.7668], ["N", 0.5373, 0.3244, 0.7588], ["O", 0.7157, 0.221, 0.798], ["Al", 0.1959, 0.1958, 0.8123], ["O", 0.0816, 0.7682, 0.7637], ["O", 0.3292, 0.9978, 0.7711], ["O", 0.3359, 0.158, 0.9589], ["O", 0.9194, 0.9649, 0.8656], ["O", 0.2143, 0.8272, 0.817], ["O", 0.6505, 0.432, 0.702], ["O", 0.6208, 0.0614, 0.8718], ["O", 0.1711, 0.8776, 0.6596], ["N", 0.8359, 0.6772, 0.6618], ["Al", 0.6433, 0.2375, 0.8893], ["Al", 0.696, 0.1602, 0.9446], ["Al", 0.3553, 0.7911, 0.8226], ["N", 0.692, 0.8711, 0.661], ["Al", 0.5204, 0.4739, 0.6961], ["O", 0.648, 0.3945, 0.9095], ["Al", 0.4924, 0.8154, 0.9452], ["O", 0.5358, 0.5408, 0.6598], ["O", 0.3641, 0.2024, 0.8095], ["O", 0.9651, 0.9141, 0.7605], ["Al", 0.312, 0.0163, 0.8154], ["Al", 0.1328, 0.4245, 0.796], ["O", 0.9556, 0.8016, 0.9026], ["N", 0.1744, 0.8649, 0.951], ["Al", 0.4046, 0.9912, 0.7374], ["O", 0.635, 0.649, 0.8996], ["Al", 0.527, 0.7057, 0.8834], ["Al", 0.9386, 0.734, 0.7399], ["Al", 0.2016, 0.4886, 0.9463], ["Al", 0.3735, 0.2332, 0.7343], ["Al", 0.4762, 0.3652, 0.7936], ["Al", 0.3301, 0.0072, 0.6796], ["O", 0.662, 0.8121, 0.859], ["O", 0.6238, 0.6527, 0.7095], ["O", 0.4344, 0.7473, 0.9097], ["O", 0.7531, 0.9618, 0.9086], ["Al", 0.5863, 0.9363, 0.6794], ["Al", 0.0905, 0.6796, 0.936], ["Al", 0.808, 0.9705, 0.944], ["Al", 0.9561, 0.6374, 0.8852], ["O", 0.0633, 0.1424, 0.697]]}, "structure_after_r2scan": {"lattice_angstrom": [[9.567, 5.524, 0.0], [-9.567, 5.524, 0.0], [0.0, 0.0, 45.325]], "sites_fractional": [["Ga", 0.9993, 0.511, 0.6196], ["Ga", 0.1682, 0.8369, 0.6187], ["Ga", 0.9977, 0.9988, 0.6158], ["Ga", 0.1669, 0.3418, 0.6186], ["Ga", 0.3283, 0.6691, 0.622], ["Ga", 0.329, 0.1704, 0.6206], ["Ga", 0.5016, 0.5063, 0.6192], ["Ga", 0.6685, 0.8439, 0.6191], ["Ga", 0.4949, 0.9997, 0.6187], ["Ga", 0.673, 0.3332, 0.621], ["Ga", 0.8313, 0.6693, 0.6192], ["Ga", 0.8389, 0.1694, 0.616], ["N", 0.1643, 0.672, 0.604], ["N", 0.3329, 0.0068, 0.6053], ["N", 0.1652, 0.1718, 0.6053], ["N", 0.3355, 0.5043, 0.6051], ["N", 0.497, 0.8351, 0.6054], ["N", 0.5029, 0.3352, 0.6077], ["N", 0.6669, 0.6734, 0.6049], ["N", 0.8347, 0.0031, 0.6025], ["N", 0.6659, 0.1655, 0.6056], ["N", 0.8297, 0.502, 0.6049], ["N", 0.0003, 0.8328, 0.6039], ["N", 0.0014, 0.3432, 0.6048], ["Ga", 0.1665, 0.6672, 0.5619], ["Ga", 0.333, 0.0007, 0.562], ["Ga", 0.167, 0.168, 0.5619], ["Ga", 0.334, 0.5014, 0.5623], ["Ga", 0.4989, 0.8326, 0.5624], ["Ga", 0.5008, 0.3337, 0.563], ["Ga", 0.667, 0.6679, 0.5621], ["Ga", 0.8328, 0.9995, 0.5605], ["Ga", 0.6659, 0.1665, 0.562], ["Ga", 0.8332, 0.5004, 0.5621], ["Ga", 0.0001, 0.8321, 0.5614], ["Ga", 0.0011, 0.3358, 0.5617], ["N", 0.0, 0.5, 0.5476], ["N", 0.1667, 0.8333, 0.5476], ["N", 0.0, 0.0, 0.5476], ["N", 0.1667, 0.3333, 0.5476], ["N", 0.3333, 0.6667, 0.5476], ["N", 0.3333, 0.1667, 0.5476], ["N", 0.5, 0.5, 0.5476], ["N", 0.6667, 0.8333, 0.5476], ["N", 0.5, 0.0, 0.5476], ["N", 0.6667, 0.3333, 0.5476], ["N", 0.8333, 0.6667, 0.5476], ["N", 0.8333, 0.1667, 0.5476], ["Ga", 0.0, 0.5, 0.5044], ["Ga", 0.1667, 0.8333, 0.5044], ["Ga", 0.0, 0.0, 0.5044], ["Ga", 0.1667, 0.3333, 0.5044], ["Ga", 0.3333, 0.6667, 0.5044], ["Ga", 0.3333, 0.1667, 0.5044], ["Ga", 0.5, 0.5, 0.5044], ["Ga", 0.6667, 0.8333, 0.5044], ["Ga", 0.5, 0.0, 0.5044], ["Ga", 0.6667, 0.3333, 0.5044], ["Ga", 0.8333, 0.6667, 0.5044], ["Ga", 0.8333, 0.1667, 0.5044], ["N", 0.1667, 0.6667, 0.4903], ["N", 0.3333, 1.0, 0.4903], ["N", 0.1667, 0.1667, 0.4903], ["N", 0.3333, 0.5, 0.4903], ["N", 0.5, 0.8333, 0.4903], ["N", 0.5, 0.3333, 0.4903], ["N", 0.6667, 0.6667, 0.4903], ["N", 0.8333, 1.0, 0.4903], ["N", 0.6667, 0.1667, 0.4903], ["N", 0.8333, 0.5, 0.4903], ["N", 0.0, 0.8333, 0.4903], ["N", 1.0, 0.3333, 0.4903], ["Ga", 0.1667, 0.6667, 0.4471], ["Ga", 0.3333, 1.0, 0.4471], ["Ga", 0.1667, 0.1667, 0.4471], ["Ga", 0.3333, 0.5, 0.4471], ["Ga", 0.5, 0.8333, 0.4471], ["Ga", 0.5, 0.3333, 0.4471], ["Ga", 0.6667, 0.6667, 0.4471], ["Ga", 0.8333, 1.0, 0.4471], ["Ga", 0.6667, 0.1667, 0.4471], ["Ga", 0.8333, 0.5, 0.4471], ["Ga", 0.0, 0.8333, 0.4471], ["Ga", 1.0, 0.3333, 0.4471], ["N", 0.0, 0.5, 0.433], ["N", 0.1667, 0.8333, 0.433], ["N", 0.0, 0.0, 0.433], ["N", 0.1667, 0.3333, 0.433], ["N", 0.3333, 0.6667, 0.433], ["N", 0.3333, 0.1667, 0.433], ["N", 0.5, 0.5, 0.433], ["N", 0.6667, 0.8333, 0.433], ["N", 0.5, 0.0, 0.433], ["N", 0.6667, 0.3333, 0.433], ["N", 0.8333, 0.6667, 0.433], ["N", 0.8333, 0.1667, 0.433], ["Ga", 0.0, 0.5, 0.3898], ["Ga", 0.1667, 0.8333, 0.3898], ["Ga", 0.0, 0.0, 0.3898], ["Ga", 0.1667, 0.3333, 0.3898], ["Ga", 0.3333, 0.6667, 0.3898], ["Ga", 0.3333, 0.1667, 0.3898], ["Ga", 0.5, 0.5, 0.3898], ["Ga", 0.6667, 0.8333, 0.3898], ["Ga", 0.5, 0.0, 0.3898], ["Ga", 0.6667, 0.3333, 0.3898], ["Ga", 0.8333, 0.6667, 0.3898], ["Ga", 0.8333, 0.1667, 0.3898], ["N", 0.1667, 0.6667, 0.3757], ["N", 0.3333, 1.0, 0.3757], ["N", 0.1667, 0.1667, 0.3757], ["N", 0.3333, 0.5, 0.3757], ["N", 0.5, 0.8333, 0.3757], ["N", 0.5, 0.3333, 0.3757], ["N", 0.6667, 0.6667, 0.3757], ["N", 0.8333, 1.0, 0.3757], ["N", 0.6667, 0.1667, 0.3757], ["N", 0.8333, 0.5, 0.3757], ["N", 0.0, 0.8333, 0.3757], ["N", 1.0, 0.3333, 0.3757], ["H", 0.3333, 1.0, 0.3532], ["H", 0.1667, 0.1667, 0.3532], ["H", 0.3333, 0.5, 0.3532], ["H", 0.5, 0.8333, 0.3532], ["H", 0.6667, 0.6667, 0.3532], ["H", 0.6667, 0.1667, 0.3532], ["H", 0.8333, 0.5, 0.3532], ["H", 0.0, 0.8333, 0.3532], ["H", 1.0, 0.3333, 0.3532], ["Ga", 0.0099, 0.5028, 0.0006], ["Ga", 0.1671, 0.8373, 0.9953], ["Ga", 0.9948, 0.9911, 0.9981], ["Ga", 0.1657, 0.3236, 0.9993], ["Ga", 0.3333, 0.6603, 0.0023], ["Ga", 0.333, 0.1631, 0.0003], ["Ga", 0.5165, 0.5006, 0.9991], ["Ga", 0.6625, 0.8303, 0.0025], ["Ga", 0.5004, 0.996, 0.9988], ["Ga", 0.6711, 0.3275, 0.0022], ["Ga", 0.8181, 0.6517, 1.0], ["Ga", 0.8367, 0.1634, 0.0018], ["N", 0.1715, 0.6735, 0.0142], ["N", 0.3333, 0.9967, 0.0132], ["N", 0.1624, 0.1547, 0.0139], ["N", 0.3404, 0.4937, 0.0135], ["N", 0.4973, 0.8308, 0.0151], ["N", 0.5024, 0.3296, 0.0136], ["N", 0.6656, 0.6683, 0.0162], ["N", 0.8346, 0.9951, 0.0146], ["N", 0.6666, 0.1588, 0.0152], ["N", 0.8392, 0.497, 0.0143], ["N", 0.9934, 0.8229, 0.0113], ["N", 0.0017, 0.3326, 0.0145], ["Ga", 0.1674, 0.6689, 0.057], ["Ga", 0.333, 0.9986, 0.0565], ["Ga", 0.1656, 0.1649, 0.0569], ["Ga", 0.3347, 0.4988, 0.0568], ["Ga", 0.4994, 0.8336, 0.0577], ["Ga", 0.4997, 0.3331, 0.0572], ["Ga", 0.6662, 0.6667, 0.0584], ["Ga", 0.8343, 0.9994, 0.0575], ["Ga", 0.6661, 0.1648, 0.0577], ["Ga", 0.835, 0.5001, 0.0574], ["Ga", 0.9996, 0.832, 0.0559], ["Ga", 0.0003, 0.3337, 0.0573], ["N", 0.0, 0.5, 0.0714], ["N", 0.1667, 0.8333, 0.0714], ["N", 0.0, 0.0, 0.0714], ["N", 0.1667, 0.3333, 0.0714], ["N", 0.3333, 0.6667, 0.0714], ["N", 0.3333, 0.1667, 0.0714], ["N", 0.5, 0.5, 0.0714], ["N", 0.6667, 0.8333, 0.0714], ["N", 0.5, 0.0, 0.0714], ["N", 0.6667, 0.3333, 0.0714], ["N", 0.8333, 0.6667, 0.0714], ["N", 0.8333, 0.1667, 0.0714], ["Ga", 0.0, 0.5, 0.1146], ["Ga", 0.1667, 0.8333, 0.1146], ["Ga", 0.0, 0.0, 0.1146], ["Ga", 0.1667, 0.3333, 0.1146], ["Ga", 0.3333, 0.6667, 0.1146], ["Ga", 0.3333, 0.1667, 0.1146], ["Ga", 0.5, 0.5, 0.1146], ["Ga", 0.6667, 0.8333, 0.1146], ["Ga", 0.5, 0.0, 0.1146], ["Ga", 0.6667, 0.3333, 0.1146], ["Ga", 0.8333, 0.6667, 0.1146], ["Ga", 0.8333, 0.1667, 0.1146], ["N", 0.1667, 0.6667, 0.1287], ["N", 0.3333, 1.0, 0.1287], ["N", 0.1667, 0.1667, 0.1287], ["N", 0.3333, 0.5, 0.1287], ["N", 0.5, 0.8333, 0.1287], ["N", 0.5, 0.3333, 0.1287], ["N", 0.6667, 0.6667, 0.1287], ["N", 0.8333, 1.0, 0.1287], ["N", 0.6667, 0.1667, 0.1287], ["N", 0.8333, 0.5, 0.1287], ["N", 0.0, 0.8333, 0.1287], ["N", 1.0, 0.3333, 0.1287], ["Ga", 0.1667, 0.6667, 0.1719], ["Ga", 0.3333, 1.0, 0.1719], ["Ga", 0.1667, 0.1667, 0.1719], ["Ga", 0.3333, 0.5, 0.1719], ["Ga", 0.5, 0.8333, 0.1719], ["Ga", 0.5, 0.3333, 0.1719], ["Ga", 0.6667, 0.6667, 0.1719], ["Ga", 0.8333, 1.0, 0.1719], ["Ga", 0.6667, 0.1667, 0.1719], ["Ga", 0.8333, 0.5, 0.1719], ["Ga", 0.0, 0.8333, 0.1719], ["Ga", 1.0, 0.3333, 0.1719], ["N", 0.0, 0.5, 0.186], ["N", 0.1667, 0.8333, 0.186], ["N", 0.0, 0.0, 0.186], ["N", 0.1667, 0.3333, 0.186], ["N", 0.3333, 0.6667, 0.186], ["N", 0.3333, 0.1667, 0.186], ["N", 0.5, 0.5, 0.186], ["N", 0.6667, 0.8333, 0.186], ["N", 0.5, 0.0, 0.186], ["N", 0.6667, 0.3333, 0.186], ["N", 0.8333, 0.6667, 0.186], ["N", 0.8333, 0.1667, 0.186], ["Ga", 0.0, 0.5, 0.2292], ["Ga", 0.1667, 0.8333, 0.2292], ["Ga", 0.0, 0.0, 0.2292], ["Ga", 0.1667, 0.3333, 0.2292], ["Ga", 0.3333, 0.6667, 0.2292], ["Ga", 0.3333, 0.1667, 0.2292], ["Ga", 0.5, 0.5, 0.2292], ["Ga", 0.6667, 0.8333, 0.2292], ["Ga", 0.5, 0.0, 0.2292], ["Ga", 0.6667, 0.3333, 0.2292], ["Ga", 0.8333, 0.6667, 0.2292], ["Ga", 0.8333, 0.1667, 0.2292], ["N", 0.1667, 0.6667, 0.2433], ["N", 0.3333, 1.0, 0.2433], ["N", 0.1667, 0.1667, 0.2433], ["N", 0.3333, 0.5, 0.2433], ["N", 0.5, 0.8333, 0.2433], ["N", 0.5, 0.3333, 0.2433], ["N", 0.6667, 0.6667, 0.2433], ["N", 0.8333, 1.0, 0.2433], ["N", 0.6667, 0.1667, 0.2433], ["N", 0.8333, 0.5, 0.2433], ["N", 0.0, 0.8333, 0.2433], ["N", 1.0, 0.3333, 0.2433], ["H", 0.3333, 1.0, 0.2658], ["H", 0.1667, 0.1667, 0.2658], ["H", 0.3333, 0.5, 0.2658], ["H", 0.5, 0.8333, 0.2658], ["H", 0.6667, 0.6667, 0.2658], ["H", 0.6667, 0.1667, 0.2658], ["H", 0.8333, 0.5, 0.2658], ["H", 0.0, 0.8333, 0.2658], ["H", 1.0, 0.3333, 0.2658], ["O", 0.4698, 0.9878, 0.6608], ["Al", 0.2564, 0.4532, 0.7348], ["Al", 0.7971, 0.7703, 0.8778], ["Al", 0.5231, 0.4598, 0.9046], ["N", 0.7478, 0.0368, 0.8273], ["O", 0.485, 0.7487, 0.8119], ["O", 0.7782, 0.2589, 0.9127], ["O", 0.2917, 0.0319, 0.8562], ["Al", 0.941, 0.9537, 0.7977], ["Al", 0.7989, 0.2412, 0.6805], ["O", 0.9879, 0.5187, 0.6609], ["O", 0.0717, 0.5405, 0.9609], ["N", 0.2177, 0.6115, 0.8014], ["O", 0.3911, 0.1123, 0.7126], ["Al", 0.7672, 0.0178, 0.8709], ["Al", 0.6318, 0.2218, 0.7652], ["N", 0.7988, 0.6175, 0.8597], ["O", 0.4942, 0.8061, 0.7087], ["N", 0.504, 0.9917, 0.9555], ["Al", 0.0054, 0.0185, 0.7273], ["N", 0.1043, 0.3796, 0.7582], ["O", 0.6969, 0.3045, 0.9626], ["Al", 0.5577, 0.7289, 0.7355], ["O", 0.567, 0.0543, 0.7491], ["Al", 0.7847, 0.6253, 0.805], ["O", 0.3481, 0.5594, 0.8685], ["Al", 0.3616, 0.0261, 0.9398], ["N", 0.687, 0.3045, 0.8509], ["O", 0.6439, 0.8288, 0.9613], ["Al", 0.8709, 0.4205, 0.8349], ["O", 0.7929, 0.7974, 0.8099], ["N", 0.4524, 0.364, 0.869], ["Al", 0.7113, 0.0163, 0.7382], ["O", 0.3429, 0.6531, 0.9612], ["Al", 0.637, 0.4428, 0.852], ["O", 0.1845, 0.1074, 0.7462], ["Al", 0.3734, 0.5955, 0.7924], ["N", 0.3104, 0.4099, 0.8078], ["O", 0.9168, 0.5687, 0.8096], ["O", 0.9515, 0.9596, 0.9559], ["O", 0.1367, 0.4727, 0.9087], ["Al", 0.0579, 0.9321, 0.9278], ["O", 0.0052, 0.8638, 0.7112], ["O", 0.3964, 0.4106, 0.9307], ["Al", 0.7188, 0.4648, 0.7387], ["O", 0.7303, 0.3347, 0.6609], ["Al", 0.7355, 0.4569, 0.9416], ["Al", 0.9368, 0.3251, 0.7408], ["O", 0.7779, 0.6139, 0.7641], ["O", 0.9703, 0.9635, 0.6558], ["O", 0.6907, 0.5461, 0.9687], ["Al", 0.0473, 0.1205, 0.8783], ["O", 0.8848, 0.5849, 0.7167], ["O", 0.3431, 0.7904, 0.8624], ["O", 0.4135, 0.5877, 0.7546], ["O", 0.1793, 0.2267, 0.852], ["Al", 0.1206, 0.4826, 0.6768], ["Al", 0.2514, 0.6447, 0.8878], ["Al", 0.329, 0.4068, 0.8505], ["O", 0.6505, 0.8619, 0.7598], ["O", 0.4541, 0.9909, 0.8252], ["O", 0.8279, 0.9727, 0.7152], ["N", 0.279, 0.6489, 0.6603], ["Al", 0.3155, 0.722, 0.6962], ["Al", 0.8784, 0.0285, 0.6773], ["O", 0.8604, 0.1587, 0.6562], ["Al", 0.0936, 0.6782, 0.7955], ["Al", 0.6641, 0.8494, 0.8206], ["Al", 0.2174, 0.2478, 0.6814], ["Al", 0.2527, 0.2497, 0.9391], ["Al", 0.8222, 0.5133, 0.6804], ["O", 0.1677, 0.3527, 0.6599], ["O", 0.0053, 0.136, 0.8014], ["O", 0.6881, 0.0862, 0.7002], ["Al", 0.6798, 0.7037, 0.6727], ["O", 0.8091, 0.1191, 0.9616], ["O", 0.6116, 0.4868, 0.8143], ["N", 0.3371, 0.3588, 0.7124], ["N", 0.1652, 0.113, 0.9082], ["O", 0.9498, 0.3435, 0.7017], ["O", 0.8447, 0.1549, 0.7589], ["Al", 0.6346, 0.1221, 0.8321], ["O", 0.7859, 0.3504, 0.7469], ["O", 0.1184, 0.9952, 0.8055], ["O", 0.963, 0.3441, 0.8164], ["N", 0.1521, 0.3135, 0.9592], ["O", 0.8994, 0.5674, 0.9264], ["N", 0.4386, 0.1014, 0.9031], ["Al", 0.8546, 0.1709, 0.7992], ["Al", 0.4131, 0.9751, 0.8697], ["Al", 0.9984, 0.8342, 0.673], ["O", 0.2143, 0.5538, 0.7115], ["O", 0.2973, 0.8637, 0.7092], ["O", 0.9571, 0.4794, 0.8702], ["Al", 0.9551, 0.3528, 0.8953], ["O", 0.1313, 0.7026, 0.8995], ["O", 0.3032, 0.1613, 0.6621], ["Al", 0.3286, 0.1651, 0.8819], ["O", 0.9408, 0.199, 0.8809], ["Al", 0.1447, 0.9521, 0.7673], ["N", 0.5276, 0.3198, 0.7593], ["O", 0.704, 0.2153, 0.7985], ["Al", 0.1839, 0.1903, 0.8126], ["O", 0.071, 0.7619, 0.7641], ["O", 0.3187, 0.9904, 0.7714], ["O", 0.3276, 0.1538, 0.9592], ["O", 0.905, 0.9594, 0.8672], ["O", 0.2012, 0.8216, 0.8175], ["O", 0.6423, 0.4271, 0.7022], ["O", 0.6093, 0.0573, 0.8721], ["O", 0.1662, 0.8757, 0.6596], ["N", 0.8311, 0.6737, 0.662], ["Al", 0.6313, 0.2321, 0.8895], ["Al", 0.6871, 0.155, 0.9445], ["Al", 0.3418, 0.7852, 0.823], ["N", 0.6865, 0.8674, 0.6611], ["Al", 0.5124, 0.4694, 0.6966], ["O", 0.6343, 0.3896, 0.9101], ["Al", 0.4856, 0.8111, 0.945], ["O", 0.5319, 0.5367, 0.6599], ["O", 0.3519, 0.1961, 0.8097], ["O", 0.9549, 0.9078, 0.7608], ["Al", 0.2989, 0.0105, 0.8162], ["Al", 0.1222, 0.42, 0.7964], ["O", 0.9429, 0.7981, 0.9035], ["N", 0.1667, 0.8621, 0.9511], ["Al", 0.3947, 0.986, 0.7377], ["O", 0.6201, 0.6443, 0.9005], ["Al", 0.5125, 0.6998, 0.8836], ["Al", 0.9285, 0.7292, 0.7404], ["Al", 0.1926, 0.4839, 0.9462], ["Al", 0.364, 0.2283, 0.7348], ["Al", 0.4653, 0.3591, 0.7942], ["Al", 0.325, 0.0032, 0.6799], ["O", 0.6494, 0.8069, 0.8598], ["O", 0.6158, 0.6485, 0.7099], ["O", 0.4212, 0.7428, 0.9098], ["O", 0.7374, 0.9613, 0.9097], ["Al", 0.5802, 0.9319, 0.6798], ["Al", 0.0776, 0.6752, 0.9369], ["Al", 0.7991, 0.9672, 0.9443], ["Al", 0.9386, 0.6313, 0.8867], ["O", 0.0569, 0.1361, 0.6971]]}, "definitions": "The barrier for holes is the channel's valence edge less the insulator's, and that for electrons is the insulator's conduction edge less the channel's. By our own rule, the glass's valence edge passes over one filled level for every 20 anions, which in oxides usually puts it 0.2 to 0.7 eV under the highest, and with nitrogen can put it further. Its conduction edge passes over up to as many empty levels that are spread over fewer than ten atoms.", "run_times": ["r²SCAN and HSE06 on the channel's crystal (4 atoms): 11 s on 16 vCPUs (Intel Xeon).", "melt, quench and vibrations of the glass with PET-MAD, 6 runs (130 atoms): 1,934 to 3,005 s each on 4 vCPUs (AMD EPYC).", "r²SCAN relaxation of the glass in the DFT code, 6 runs (130 atoms): 76 to 394 s each on 16 vCPUs (AMD EPYC, Intel Xeon).", "levels of the glass in the DFT code, once with HSE06 and twice with dielectric-dependent PBE0, 6 runs (130 atoms): 138 to 437 s each on 16 vCPUs (AMD EPYC, Intel Xeon).", "melt and quench of the insulator on the channel with PET-MAD, 10 runs (311 atoms): 803 to 2,347 s each on 16 vCPUs (AMD EPYC, Intel Xeon).", "r²SCAN relaxation of the stack in the DFT code, 10 runs (401 atoms): 290 to 857 s each on 16 vCPUs (AMD EPYC, Intel Xeon)."]}